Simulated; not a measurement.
{"formula": "Ta2Fe5AlB2", "space_group": "P4/mbm", "property": "magnetic moments under pressure", "method": {"name": "r²SCAN, from cells of slightly less and more volume with the shape and atoms relaxed, at 0 K", "program": "dft", "known_error": "In our tests of r²SCAN on three strongly magnetic metals, the net moment's fall with pressure was within 12% of the measured one in two of them, but three times too small in YFe₂, and in 29 crystals whose d ln m/d ln V was 1 or more, another meta-GGA found no magnetic order in half, and typically differed by a factor of two in the rest."}, "notes": ["The values leave out spin–orbit coupling.", "The remaining notes are on the crystal's structure and ground state.", "r²SCAN puts the magnetic metals Cr, Fe and Co too low in energy beside many of their compounds, so one that has been made can seem unstable, most of all where that element is among its competing phases."], "caution": "Some of these results are doubtful; see the notes after them.", "structure": {"cell": {"a": 8.608, "c": 2.899}, "sites": [["Ta", "4g", 0.1775, 0.6775, 0], ["Fe", "2c", 0, 0.5, 0.5], ["Fe", "8j", 0.0681, 0.2201, 0.5], ["Al", "2a", 0, 0, 0], ["B", "4g", 0.3785, 0.8785, 0]], "relaxed_in": "r²SCAN", "starting_structure": "a calculated one from the Alexandria database"}, "values": {"log_moment_slope_with_log_volume": null, "hydrostatic_bulk_modulus_GPa": 274}, "ground_state": {"method": "r²SCAN", "program": "dft", "energy_above_hull_meV_per_atom": 138, "magnetic_order": "ferromagnetic", "kind_of_order_is_decided_in_this_method": false}, "notes_on_the_results": {"notes": ["With 2% less and more volume (steps of 0.02 in ln V), and the shape and atoms relaxed, in the same magnetic order, the pressure changes by +5.72 and −5.25 GPa, which is a bulk modulus of 274 GPa. Each 1% of volume changes a by 0.33% and c by 0.34%.", "The moments are too weak for a slope, at 0.039 μB per atom. From the squeezed cell to the stretched one, the integral of the spin density's size is 0.011, 0.039 and 0.056 μB per atom.", "Its elastic constants didn't settle whether the structure is mechanically stable, and these results are for it with its symmetry kept.", "The remaining notes are on the crystal's structure and ground state.", "The magnetic order is undecided, since the lowest states are too close to rank with confidence. DFT often gives a metal weak moments that the real one lacks, so this one's may not be real."]}, "run_times": {"this_property": ["r²SCAN relaxation in a fixed cell, 6 runs (20 atoms, 384 k-points, spin-polarised): from 36 s (2 steps) to 98 s (4 steps) on 16 vCPUs (Intel Xeon), summing to 7.6 min."]}}